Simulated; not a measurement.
{"what": "Modifying a surface, as before an etch: added F, on bare AlN(10-10)", "coverage": "2 F atoms in the cell, which is 2.2 per nm², or 1/3 for each (1×1) cell of the unreconstructed face", "series": "The coverage changes, through 2, 4, 6, 8, 12 and 18 in the cell.", "method": "Plane-wave PAW DFT in our DFT code, with a smooth cutoff centred on 570 eV, a Γ-centred 2×2 mesh, a dipole correction, and Gaussian smearing of 0.02 eV, extrapolated to zero. Slabs and gases were relaxed in r²SCAN+rVV10. RPBE, rev-vdW-DF2 and HSE06 are single points on the r²SCAN+rVV10 structures and lattice, and of those only rev-vdW-DF2 has dispersion. The cell keeps the untreated lattice, so a modified layer can be strained. Energies have no zero-point, thermal or spin–orbit terms, and none is a barrier. Each slab's energy had a search for lower electronic states, spin-polarised ones included (a lighter one in HSE06). Each gas is the lowest of a few shapes, in each functional's own lowest spin, which needn't be the measured ground state.", "starting_surface": "Al₄₈N₄₈, over 92.6 Å². The slab was cut from the bulk crystal, with 4 bilayers and a bare, relaxed back. The lowest 2 are held.", "search": "Basin hopping with short anneals, on the learned potentials PET-MAD-XS and PET-MAD-S (1.6), which have no spin, tried 6,509 structures, with the added atoms on the surface, in its bonds and beneath it. The lowest structures on like materials, at a neighbouring coverage (after a further search) and with other added elements were also tried here, first on a learned potential. The surface's own atoms could move, but none was added or lost. A structure didn't count if a molecule had come off, if two like added atoms had bonded, if one lay among the held atoms, or if it stood over 6 Å above the starting top. DFT calculated 8 of them and relaxed 5, with PET-MAD-S choosing the optimiser's steps. DFT ranked them without spin, apart from the few that had a search for lower states, and then tried 3 of the others again with spin. The lowest in this cell needn't be the real surface's form, nor one that it can reach.", "known_errors": "This surface's values haven't been checked against measurements. On elemental metals, r²SCAN+rVV10 overbound 14 measured adatoms by a mean 12% of their bonds (0.41 eV), and RPBE erred by 5%. Against nine measured enthalpies of reactions among main-group gases, the bare electronic energies were off by a mean 2% (0.16 eV) in r²SCAN+rVV10, 8% in RPBE, 5% in rev-vdW-DF2 and 2% in HSE06. Against four of tungsten's fluorides, which also lack spin–orbit coupling, r²SCAN+rVV10 overbound by a mean 7% (0.9 eV). Removal energies haven't been checked against measurements, and aren't etch rates. They can jump by several eV between coverages, with how well the hole heals. Of about 1,600 whose remaining atoms another calculation also reached, a fifth were over 10% lower with the rest in its lowest known form. RPBE's removal energies can be far below the others'. In one test each on Si, TiN and HfO₂, relaxing the slabs in RPBE at its own volume raised them by 1, 5 and 19% (up to 0.65 eV), which closed under a fifth of that difference. A second search, twice as hard and from another seed, ended over 0.05 eV a cell above or below the first in 3 of 78 plain overlayers, and in 33 of 76 rebuilt layers. Those 33 differed by a median 3% of the mean reaction energy (0.04 eV), and four by over 10%. On the same structures and one k-point, VASP differed from our DFT code by a mean 0.7% in both 173 reaction energies (0.01 eV) and 100 removal energies (0.03 eV).", "lowest_structure_in_r²SCAN+rVV10": "The added atoms lie on the surface, and break none of its back bonds.", "reaction_energies_eV (negative is downhill)": [{"reaction": "1/2 F₂(g) → F(surface)", "mean_from_the_starting_surface": {"r²SCAN+rVV10": -4.07, "RPBE": -3.53, "rev-vdW-DF2": -3.7, "HSE06": -3.86}, "methods_on_its_sign": "they agree"}, {"reaction": "F(g) → F(surface)", "mean_from_the_starting_surface": {"r²SCAN+rVV10": -4.94, "RPBE": -4.5, "rev-vdW-DF2": -4.87, "HSE06": -4.63}, "methods_on_its_sign": "they agree"}, {"reaction": "HF(g) → F(surface) + 1/2 H₂(g)", "mean_from_the_starting_surface": {"r²SCAN+rVV10": -1.26, "RPBE": -0.83, "rev-vdW-DF2": -0.98, "HSE06": -0.95}, "methods_on_its_sign": "they agree"}], "the_modified_layer": {"about": "All in r²SCAN+rVV10, as means over each group. For the surface's own atoms, two numbers are the values before and after the modification. Bonds are judged by distance. A back bond joins two of the starting surface's atoms, other than H and terminal groups, and counts as broken once it's 25% longer or another atom has gone into it. ICOHP (more negative for a stronger covalent bond, and not a bond energy) and the bond order ICOBI come from our DFT code's own, still provisional projection, and compare only between bonds of the same elements. Bader's charges are left out where their basins are in doubt. Löwdin's depend on the projection, and show only trends.", "added_atoms": [{"atoms": "2 F, bonded to 1 Al", "height_over_those_Å": 1.59, "Bader_charge_e": -0.89, "Löwdin_charge_e": -0.53, "F–Al": {"length_Å": 1.662, "ICOHP_eV": -7.75, "ICOBI": 0.63}}], "lowest_and_highest_added_atom_over_the_starting_top_Å": [1.64, 1.64], "mean_distance_to_the_nearest_like_added_atom_Å": {"F": 4.97}, "the_surface's_atoms": [{"atoms": "2 Al, bonded to 1 F of the added atoms", "rise_Å": 0.25, "Bader_charge_e": [2.43, 2.54], "change_of_Löwdin_charge_e": 0.11, "back_bonds_an_atom": {"before": 3.0, "kept": 3.0}, "kept_back_bonds": {"to": "N", "length_Å": [1.81, 1.879], "ICOHP_eV": [-6.41, -5.52], "ICOBI": [0.776, 0.574]}}], "broken_back_bonds_in_the_cell": 0, "the_cell's_net_and_summed_absolute_moments_μB": {"after": [2.0, 2.0]}}, "levels_eV": {"about": "The edges are the highest filled and lowest empty levels on the mesh, from the vacuum over the top face. The whole slab's are often states of its untreated back, so the upper half's take only levels with a third or more of their weight above about the starting slab's middle, and can jump by 1 eV or more as a level crosses that share. They are a thin slab's, which may be surface states, and aren't the bulk's ionisation energy or electron affinity.", "edges": {"r²SCAN+rVV10": {"before": {"whole_slab": [-5.83, -2.68], "upper_half": [-5.83, -2.68]}, "after": {"whole_slab": [-6.98, -5.77], "upper_half": [-6.98, -5.77]}}, "HSE06": {"before": {"whole_slab": [-6.3, -2.43], "upper_half": [-6.3, -2.43]}, "after": {"whole_slab": [-7.49, -5.29], "upper_half": [-7.49, -5.29]}}}, "rise_of_the_vacuum_level_over_the_held_atoms'_potential": {"r²SCAN+rVV10": 1.15, "RPBE": 1.2, "rev-vdW-DF2": 1.18, "HSE06": 1.19}}, "other_structures": {"others_that_r²SCAN+rVV10_relaxed_to_within_0.01_to_0.2_eV_a_cell": 0, "some_with_other_sites_or_bonds (which needn't be the next lowest)": [{"r²SCAN+rVV10_energy_above_this_one_eV_a_cell": 1.03, "added_atoms": "1 F bonded to 1 Al; 1 F bonded to 2 Al. Broken bonds of the surface's own: 2. New ones: 2."}]}, "structure": {"about": "Relaxed in r²SCAN+rVV10, in Cartesian Å, and without its 48 deepest atoms.", "cell": [[10.556, 0.0, 0.0], [-4.685, 8.773, 0.0], [0.0, 0.0, 28.0]], "added": ["F 5.92 5.39 12.50", "F 8.26 1.00 12.50"], "others": ["Al 8.03 1.43 10.91", "Al 5.69 5.82 10.91", "N -0.69 4.58 10.86", "N 1.66 0.19 10.86", "N 4.39 1.66 10.86", "N 2.05 6.04 10.86", "Al -2.21 7.41 10.68", "Al 5.23 0.11 10.68", "Al 0.13 3.03 10.68", "Al 2.89 4.50 10.68", "N 7.16 3.07 10.65", "N 4.82 7.46 10.65", "Al 0.41 5.83 10.11", "Al 2.75 1.44 10.11", "N -0.49 7.51 10.04", "N 1.85 3.12 10.04", "Al 5.41 2.90 10.03", "Al -2.28 4.43 10.03", "Al 3.07 7.29 10.03", "Al 0.06 0.04 10.03", "N 4.59 4.59 10.01", "N 7.32 6.05 10.01", "N 6.93 0.20 10.01", "N 9.67 1.66 10.01", "N 3.01 0.95 8.22", "N 0.67 5.34 8.22", "N 5.75 2.41 8.21", "N 8.48 3.87 8.21", "N 6.14 8.26 8.21", "N 3.41 6.80 8.21", "Al 4.31 5.14 8.20", "Al 7.03 6.59 8.20", "Al 6.65 0.75 8.20", "Al 9.37 2.20 8.20", "Al -0.78 8.06 8.19", "Al 1.56 3.67 8.19", "Al -0.97 5.13 7.34", "Al 4.10 2.20 7.34", "Al 1.76 6.58 7.34", "Al 1.37 0.74 7.34", "Al 6.84 3.67 7.34", "Al 4.50 8.05 7.34", "N 0.87 8.26 7.33", "N 3.21 3.88 7.33", "N -1.87 6.80 7.33", "N 0.47 2.41 7.33", "N 5.95 5.34 7.32", "N 8.29 0.95 7.32"]}, "run_times": ["r²SCAN+rVV10 relaxation of the starting surface in our DFT code, with other functionals' single points (96 atoms): 544 s on 16 vCPUs (Intel Xeon).", "r²SCAN+rVV10 relaxations of a gas in our DFT code, with other functionals' single points, 4 runs (1 to 2 atoms): 29 to 1,851 s each on 8 vCPUs (AMD EPYC).", "relaxations with the treatment undone, on the learned potential PET-MAD-S (1.6): 17 s on 16 vCPUs (Intel Xeon 6975P-C).", "HSE06 single points in our DFT code, from r²SCAN+rVV10's states, 2 runs (96 to 98 atoms): 463 to 525 s each on 32 vCPUs (AMD EPYC 9755).", "basin hopping on the learned potentials PET-MAD-XS and PET-MAD-S (1.6), 4 runs (98 atoms): 704 to 1,431 s each on 16 vCPUs (AMD EPYC, Intel Xeon).", "r²SCAN+rVV10 relaxations of a coverage's candidates in our DFT code, with other functionals' single points, 2 runs (98 atoms): 1,523 to 1,969 s each on 16 vCPUs (Intel Xeon, Intel Xeon Platinum 8488C).", "relaxations with a learned potential, and not DFT, 3 runs (98 atoms): 1 s each on one shared H100.", "a look for atoms to remove, on the learned potential PET-MAD-S (1.6): 1 s on 16 vCPUs (Intel Xeon)."]}